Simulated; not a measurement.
{"formula": "CaCo12O19", "space_group": "P6_3/mmc", "property": "orbital make-up of the electronic states", "method": {"name": "r²SCAN+U (U = 2.3 eV on Co), with Löwdin's projections of the states", "program": "our DFT code", "known_error": "In our tests on eleven compounds of Cr to Ni, VASP's U, which acts on other orbitals than our DFT code's, gave the d states 1 to 9 points more of the valence edge, in one made the lowest empty state another band's, and moved the d states' centre up by up to 0.4 eV and the anion's p down by up to 0.6 in the five where those were compared, while another choice of orbitals often changes a share by 10 to 60% of itself."}, "notes": ["Our DFT code projects the states on free atoms' orbitals, made orthogonal by Löwdin's method, and our own script averages over energy, so counts and shares are approximate.", "A shell's centre is the mean energy of the middle 80% of its filled states, over all its element's atoms, and its marks are the means around their 10% and 90% points. Its count includes its share of the bonds, so a formally empty shell has one too.", "What a shell has below the lowest energy that is counted, as in the 2s bands of N, O and F, is left out, so its count can be short.", "Energies are from the valence-band top, and states are counted down to −12 eV. A shell may have gaps between its marks, so its centre is a mean and needn't be a level. Weight in a distant band can pull a mark far out, and the centre too.", "The U lowers the filled states of the shell that it acts on and raises the empty ones, so these figures depend on its size.", "The shares of the highest filled and the lowest empty state are means over any states that are degenerate with them. Those within 0.3 eV can differ, since a flatter band nearby can outweigh that state.", "The rest of the states lies in shells that aren't named, such as most elements' outer s, or in no orbital, as between the atoms. Most metals' empty p shells aren't projected on, so their neighbours' counts and shares take in part of that weight.", "The empty d shell of Ca is projected on for the shares, and not for the counts.", "The d shell of Ca is wide enough to take in part of the neighbours' states, so its weight in the filled states can be too high.", "The remaining notes are on the crystal's structure and ground state.", "In our tests on oxides, the gap in r²SCAN with a U missed measured ones by 0.5 eV on average, and was about as often too wide as too narrow.", "r²SCAN+U can choose the wrong magnetic order, or give one to a crystal that really has none."], "caution": "The crystal's structure or ground state is in some doubt; see the notes after the results.", "structure": {"cell": {"a": 5.649, "c": 21.484}, "sites": [["Ca", "2c", "1/3", "2/3", 0.25], ["Co", "2a", 0, 0, 0], ["Co", "2b", 0, 0, 0.25], ["Co", "4f", "1/3", "2/3", 0.5272], ["Co", "4f", "1/3", "2/3", 0.6906], ["Co", "12k", 0.1657, 0.3314, 0.1097], ["O", "4e", 0, 0, 0.1568], ["O", "4f", "1/3", "2/3", 0.0636], ["O", "6h", 0.8122, 0.6244, 0.25], ["O", "12k", 0.148, 0.296, 0.5577], ["O", "12k", 0.4907, 0.9814, 0.1563]], "relaxed_in": "r²SCAN+U (U = 2.3 eV on Co)", "starting_structure": "a calculated one from the Open Quantum Materials Database"}, "values": {"filled_shells": {"Co 3d": {"electrons_per_atom": 7.1, "centre_eV": -2.65, "lower_mark_eV": -5.8, "upper_mark_eV": -0.6}, "O 2p": {"electrons_per_atom": 5.0, "centre_eV": -3.73, "lower_mark_eV": -6.4, "upper_mark_eV": -0.9}}, "shares_within_0.3_eV_of_the_valence_band_top_percent": {"Co 3d": 59, "O 2p": 40, "the rest": 1}, "shares_within_0.3_eV_of_the_conduction_band_bottom_percent": {"Co 3d": 55, "O 2p": 39, "the rest": 6}, "shares_of_the_highest_filled_state_percent": {"Co 3d": 50, "O 2p": 49, "the rest": 1}, "shares_of_the_lowest_empty_state_percent": {"Co 3d": 56, "O 2p": 36, "Ca 3d": 1, "the rest": 7}}, "ground_state": {"method": "r²SCAN+U", "program": "our DFT code", "energy_above_hull_meV_per_atom": 42, "magnetic_order": "antiferromagnetic"}, "notes_on_the_results": {"notes": ["The remaining notes are on the crystal's structure and ground state.", "The electrons with a U may settle in several states, and this is the lowest that a search found in this cell."]}, "run_times": {"this_property": ["Our DFT code, r²SCAN+U single point with density of states, 2 runs (64 atoms, 108 k-points, 432-point k-mesh for the density of states, spin-polarised): 8.9 to 19 min each on 16 vCPUs.", "Of these, the runs added for the analysis of the shells (methods run: r²SCAN+U) used 2.4 vCPU-hours.", "Of these, the runs added for the analysis of the band edges (methods run: r²SCAN+U) used 5.0 vCPU-hours.", "A calculation may also rest on runs that weren't added for it."]}}